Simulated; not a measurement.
{"formula": "Rb2Li2SiO4", "space_group": "P-1", "property": "point defect", "of": {"defect": "Li vacancy", "site": ["Li", "2i", 0.4287, 0.1857, 0.4387]}, "method": {"name": "r²SCAN supercell at one k-point, searched from several starting structures in PBEsol, corrected for its size, and set against HSE06's band edges", "program": "VASP 6.6.1, with our DFT code for the band edges and the permittivity, and pydefect 0.10.1 for the correction", "known_error": "This sort of defect wasn't checked systematically, but donors' levels deeper than 0.1 eV were 0.4 eV from measured ones on average, and anion vacancies' 0.6 eV, and localised holes were up to 0.8 eV too deep; formation energies were 0.5 eV off for Schottky and Frenkel pairs, nearly all in halides, and a like calculation of neutral oxygen vacancies was 0.8 eV off."}, "notes": ["The remaining notes are on the crystal's structure and ground state.", "The gap in r²SCAN is typically 20 to 30% too narrow, by our tests."], "caution": "Some of these results are doubtful; see the notes after them.", "values": {"host_band_gap_eV": 5.73, "stable_charges": [0, -1], "further_charges_may_be_stable": true, "transition_levels": [{"charges": "0/-1", "above_valence_band_eV": 1.8, "below_conduction_band_eV": 3.93, "kind": "hole localised at the defect"}], "formation_energy_with_fermi_level_at_valence_band_top_eV": {"0": 1.13, "-1": 2.92}, "formation_energy_with_fermi_level_in_mid_gap_eV": 0.06, "growth_for_these_energies": {"favours_the_defect": "most", "chemical_potentials_from_elements_at_0_K_eV": {"Li": -2.73}, "in_equilibrium_with": ["O₂ gas at 1000 K and 1 bar", "solid Rb₂SiO₃ from the Materials Project"]}, "opposite_growth": {"chemical_potentials_from_elements_at_0_K_eV": {"Li": -0.73}, "in_equilibrium_with": ["elemental Rb", "solid RbLi₇Si₂O₈ from the Materials Project"], "adds_to_formation_energy_eV": 1.99}, "unpaired_electrons": {"0": 1, "-1": 0}, "capture_of_a_carrier": {"charge_before": 0, "captures": "electron", "zero_phonon_line_eV": 3.93, "relaxation_energy_eV": 1.35, "mean_phonon_energy_meV": 65, "huang_rhys_factor": 20.8, "classical_barrier_to_nonradiative_capture_eV": 1.23, "emission_peak_if_radiative_eV": 2.58, "emission_width_at_300_K_eV": 0.76}}, "structure": {"cell": {"a": 5.458, "b": 5.634, "c": 8.672, "alpha": 83.65, "beta": 74.92, "gamma": 85.94}, "sites": [["Rb", "2i", 0.025, 0.1521, 0.2651], ["Rb", "2i", 0.2911, 0.7256, 0.0205], ["Li", "2i", 0.1971, 0.593, 0.4197], ["Li", "2i", 0.4287, 0.1857, 0.4387], ["Si", "2i", 0.3535, 0.3137, 0.72], ["O", "2i", 0.1398, 0.3581, 0.6128], ["O", "2i", 0.2298, 0.2057, 0.9023], ["O", "2i", 0.4196, 0.8663, 0.3807], ["O", "2i", 0.4994, 0.5598, 0.7191]], "relaxed_in": "r²SCAN", "starting_structure": "a calculated one from the Materials Project"}, "ground_state": {"method": "r²SCAN", "program": "our DFT code", "energy_above_hull_meV_per_atom": 0, "magnetic_order": "none"}, "notes_on_the_results": {"notes": ["Charges from +1 to −1 were calculated, in a supercell of 72 atoms whose images lie 10.3 Å apart. There, at one mean-value k-point, away from Γ, VASP relaxed eight defect structures with PBEsol, and then, with r²SCAN, the best at each charge that the defect held. A relaxation stops, often at its first step in the second functional, once it is predicted to gain under 4 meV more in the first or 8 meV in the second, and that gain is counted. One that runs out of steps may have up to 50 meV left. The size correction (after Kumagai and Oba) uses a static permittivity of 7.0 to 9.9 by axis. Of two sites it is on the one that is lowest at a charge of −1, by 0.01 eV in PBEsol. Its other charges were started only there, and on another site its levels may differ.", "Aligned by the mean electrostatic potential, HSE06's valence-band top lies 0.81 eV below r²SCAN's, and its conduction-band bottom 0.14 eV above r²SCAN's, whose gap is 4.78 eV with the supercell's settings. Unless it is said below, a deep level stays put while those edges move, so its depth changes by that edge's shift.", "At the level (0/−1) the hole is localised on a pair of O that were 2.67 Å apart. Its energy is taken from the orbital that it empties, in the distorted cell with that orbital filled, since r²SCAN would spread it out, and moves with the valence-band top from r²SCAN to HSE06. It isn't known whether the defect can turn positive, since no starting structure put a second hole into the first one's distortion.", "At a charge of −1, its 4 nearest O (at first 1.86 to 2.14 Å away) move about 0.15 Å outwards. At a charge of 0 the defect has the localised hole. It is shared by two O, which close from 2.67 to 2.40 Å and hold 56% and 34% of its orbital.", "At a charge of 0 the defect can capture an electron from the conduction-band bottom, which frees 3.93 eV. The atoms then move, by 3.7 amu^½ Å in mass-weighted distance, and give 1.35 eV to phonons, so the emission peaks at 2.58 eV. Of that relaxation, 0.47 eV is the correction for the cell's size, mostly for the ions' polarisation beyond it. The motion and its forces are only those within the cell. By the forces that set off that motion, the phonons' mean energy is 65 meV, and so the Huang–Rhys factor is 21. That makes the band 0.70 eV wide at half its height in the cold, and 0.76 eV at 300 K. The two states' parabolas cross 1.2 eV up, which is the classical barrier to capture without light. Any error in HSE06's gap passes into these energies. Stiff modes rule the phonons' mean energy, so the Huang–Rhys factor is a lower bound. In our tests in GaN, this method's emission peaks were 0.15 to 0.9 eV too low.", "By this method a hole also traps itself in the perfect crystal, by 0.89 eV, so no more than the rest of its depth binds it to the defect.", "O₂ is taken as no richer than at 1000 K and 1 bar, and all else is at 0 K. With the Fermi level less than 2.81 eV below the conduction-band bottom its energy is below zero, so it would form until it had pushed the Fermi level back.", "HSE06 often makes so wide a gap too narrow, by a few tenths of an eV or, in the widest, by over 2 eV, so levels may lie further from one edge or both than is given, and one just inside the true gap may be missed. The edges' error also passes into the formation energies of charged states, and of those with a shallow or localised carrier."]}, "run_times": {"this_property": ["Our DFT code, r²SCAN single point (18 atoms, 36 k-points): 9 s on 4 vCPUs (Intel Xeon).", "Our DFT code, HSE06 single point with band energies (18 atoms, 24 k-points, bands at 1 k-point): 49 s on 16 vCPUs (AMD EPYC).", "Our DFT code, r²SCAN single point with band energies (18 atoms, 84 k-points, bands at 4 k-points): 8 s on 16 vCPUs (Intel Xeon).", "Our DFT code, r²SCAN DFPT Γ-point phonons, permittivity and Born charges with their ground state (18 atoms, 36 k-points, further k-points of its own for the field's response): 1.7 min on 4 vCPUs (Intel Xeon 6975P-C).", "pydefect, finite-size charge corrections, 17 runs: 2 to 4 s each on 4 vCPUs, summing to 45 s.", "Its runs, timed or not, include those on the perfect crystal, and any on an element, but not those behind its hull of competing phases."]}}